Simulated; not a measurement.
{"series": "Ir(EtCp)(CO)2* + O* → Ir(EtCp)(CO)* + CO2* (EtCp is ethylcyclopentadienyl, C7H9) on Ir(111)", "what_changes": "the layer that covers the face", "about": "These values are gathered from the members' own records, and the series may have further members that aren't given here. A pair of members is compared in the methods that have both. The methods disagree on it if two put it in opposite orders, each by more than any stated margin, and it's otherwise too close to tell if one is within that margin. Signs are counted likewise. A percentage is null where the mean size is within the margin. Agreement between methods doesn't show that they're right.", "quantities": [{"quantity": "the top above the reactants, in eV", "methods_and_checks": ["Plane-wave PAW DFT. rev-vdW-DF2 made the structures and vibrations, from starts that learned potentials proposed, and r²SCAN+rVV10, optB88-vdW and RPBE are single points on those structures. optB88-vdW is close kin to rev-vdW-DF2, so their agreement shows little. RPBE has no dispersion, so it binds large fragments too weakly, to the slab and to each other. A star marks what is adsorbed. Energies are electronic, with no zero-point energy unless they say so. PET-MAD ran with D3 dispersion. A covered cell keeps its whole layer, and no barrier to getting through that is counted. Against 15 barriers of small molecules on Ru, Rh, Ir and NiAl, derived from measurements (three are those of functionals that match molecular beams, one of them RPBE), the mean absolute error was 0.41 eV (46% of the mean size) in rev-vdW-DF2, 0.50 (55%) in r²SCAN+rVV10, 0.35 (39%) in optB88-vdW and 0.16 (18%) in RPBE. On average rev-vdW-DF2 put the 7 from the gas 0.56 eV (77%) too low, the 5 splittings on the surface 0.29 eV (31%) too low and the 3 recombinations 0.28 eV (22%) too high. In rev-vdW-DF2, 29 differences between them of over 0.2 eV (0.87 on average) were 58% off, and 86% had the right sign. So rev-vdW-DF2 missed our pass mark (0.2 eV and 25%, with differences under 50% off and 85% right in sign). RPBE met it. Trends between faces are barely tested. No measured case had a halogen, a precursor or a large ligand, or was on Mo or a silicide. That check is of clean faces. Among spectators only two values were checked, water's binding among O on Ru and CO's barrier to burning among O on Rh (with 0.44 of a layer, against the measured 0.5), and the mean absolute error was 0.18 eV (20% of the mean size) in rev-vdW-DF2, 0.33 (37%) in r²SCAN+rVV10, 0.18 (21%) in optB88-vdW and 0.27 (30%) in RPBE. These are too few for a pass."], "members": [{"member": "none", "note": "On the lowest proposed path DFT couldn't converge this step's saddle, so the barrier is only an estimate, which may be too high or too low.", "rev-vdW-DF2": 0.64, "r²SCAN+rVV10": 0.68, "optB88-vdW": 0.58, "RPBE": 0.2}, {"member": "O*, 12 in the cell, or 7.4 a nm²", "note": "Its own record lists doubts.", "rev-vdW-DF2": 1.78, "r²SCAN+rVV10": 1.87, "optB88-vdW": 1.71, "RPBE": 1.91}], "agreement": {"margin": 0.05, "all methods but RPBE": {"on_each_member's_sign": {"agree": 2, "disagree": 0}, "on_each_pair's_order": {"agree": 1, "disagree": 0}}, "all methods": {"on_each_member's_sign": {"agree": 2, "disagree": 0}, "on_each_pair's_order": {"agree": 1, "disagree": 0}}, "r²SCAN+rVV10 against rev-vdW-DF2": {"on_each_member's_sign": {"agree": 2, "disagree": 0}, "on_each_pair's_order": {"agree": 1, "disagree": 0}, "mean_difference": 0.065, "mean_absolute_difference_as_percent_of_the_mean_size": 5.4, "mean_absolute_difference_in_changes_between_members_as_percent_of_their_mean_size": 4.4}, "optB88-vdW against rev-vdW-DF2": {"on_each_member's_sign": {"agree": 2, "disagree": 0}, "on_each_pair's_order": {"agree": 1, "disagree": 0}, "mean_difference": -0.065, "mean_absolute_difference_as_percent_of_the_mean_size": 5.4, "mean_absolute_difference_in_changes_between_members_as_percent_of_their_mean_size": 0.9}, "RPBE against rev-vdW-DF2": {"on_each_member's_sign": {"agree": 2, "disagree": 0}, "on_each_pair's_order": {"agree": 1, "disagree": 0}, "mean_difference": -0.155, "mean_absolute_difference_as_percent_of_the_mean_size": 23.6, "mean_absolute_difference_in_changes_between_members_as_percent_of_their_mean_size": 50.0}}}]}